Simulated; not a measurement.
{"formula": "Y3Pt5Cu2", "space_group": "P4/mbm", "property": "orbital make-up of the electronic states", "method": {"name": "r²SCAN, with Löwdin's projections of the states", "program": "our DFT code", "known_error": "In our tests on 61 crystals, our DFT code and VASP agreed within 0.05 eV on a centre and 1 point on a share nine times in ten, but another choice of orbitals often changes a share by 10 to 60% of itself, and typically moves a centre by 0.1 eV, or by 0.3 for an early metal's d and 0.7 for a metal's p."}, "notes": ["Our DFT code projects the states on free atoms' orbitals, made orthogonal by Löwdin's method, and our own script averages over energy, so counts and shares are approximate.", "A shell's centre is the mean energy of the middle 80% of its filled states, over all its element's atoms, and its marks are the means around their 10% and 90% points. Its count includes its share of the bonds, so a formally empty shell has one too.", "Energies are from the Fermi level, and states are counted down to −12 eV, or −17 for Y 4d. A shell may have gaps between its marks, so its centre is a mean and needn't be a level. Weight in a distant band can pull a mark far out, and the centre too.", "Densities of states are of both spins, and are converged to about 5%, except beside narrow peaks and in dips. Those at the Fermi level are averaged over about 0.1 eV, so beside a steep edge they take in its tail.", "The rest of the states lies in shells that aren't named, such as most elements' outer s, or in no orbital, as between the atoms. Most metals' empty p shells aren't projected on, so their neighbours' counts and shares take in part of that weight.", "The d shell of Y is wide enough to take in part of the neighbours' states, so its weight in the filled states and at the Fermi level can be too high.", "These states are calculated without spin–orbit coupling, which would split Pt 5d."], "structure": {"cell": {"a": 9.548, "c": 3.927}, "sites": [["Y", "2a", 0, 0, 0], ["Y", "4g", 0.1754, 0.6754, 0], ["Pt", "2c", 0, 0.5, 0.5], ["Pt", "8j", 0.0719, 0.215, 0.5], ["Cu", "4g", 0.3814, 0.8814, 0]], "relaxed_in": "r²SCAN", "starting_structure": "a calculated one from the Alexandria database"}, "values": {"filled_shells": {"Y 4d": {"electrons_per_atom": 2.0, "centre_eV": -3.04, "lower_mark_eV": -5.6, "upper_mark_eV": -0.5}, "Pt 5d": {"electrons_per_atom": 9.0, "centre_eV": -3.39, "lower_mark_eV": -5.2, "upper_mark_eV": -1.6}, "Cu 3d": {"electrons_per_atom": 9.7, "centre_eV": -3.19, "lower_mark_eV": -4.9, "upper_mark_eV": -1.7}}, "states_at_the_fermi_level_per_eV_per_atom": 0.38, "mean_states_per_eV_per_atom_in_ranges_from_the_fermi_level": {"−1.5 to 0 eV": 0.51, "−0.3 to 0 eV": 0.41, "0 to 0.3 eV": 0.42, "0 to 1.5 eV": 0.48}, "shares_at_the_fermi_level_percent": {"Y 4d": 35, "Pt 5d": 24, "Cu 3d": 6, "the rest": 35}, "states_at_the_fermi_level_per_eV_per_atom_of_its_element": {"Y 4d": 0.45, "Pt 5d": 0.19, "Cu 3d": 0.11}}, "ground_state": {"method": "r²SCAN", "program": "our DFT code", "energy_above_hull_meV_per_atom": 24, "magnetic_order": "none"}, "notes_on_the_results": {"notes": ["Within 1.5 eV of the Fermi level the density of states, per eV and atom and averaged over about 0.1 eV, is highest (0.88) at the lower end of that range. Within 1.5 eV of the Fermi level it is lowest (0.37) at −0.55 eV."]}, "run_times": {"this_property": ["Our DFT code, r²SCAN single point with density of states (20 atoms, 144 k-points, 833-point k-mesh for the density of states): 49 s on 16 vCPUs (AMD EPYC)."]}}